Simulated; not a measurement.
{"formula": "Li3PaSn2Se6", "space_group": "C2/m", "property": "refractive index and optical absorption", "method": {"name": "r²SCAN by independent particles, moved to HSE06's gap, without excitons, local fields, phonons or spin–orbit coupling", "program": "dft", "known_error": "In our tests on 54 crystals with direct gaps over 1.2 eV, it missed the refractive index measured below the gap by 3% on average, while Abbe numbers were about a quarter too high, and absorption near the edge was often only half the measured."}, "notes": ["If p, d or f levels of Pa form a band edge, spin–orbit coupling mixes them, which can brighten a weak or forbidden transition, though not one that parity forbids. r²SCAN misplaces the f levels of Pa, so the transitions from or to them are unreliable.", "The onsets share the error of HSE06's gap. In our three tests on gaps that end in an empty f level, HSE06 without spin–orbit coupling lay 0 to 1.1 eV above the measured optical gap.", "Coordinates of k are in the reciprocal axes of the conventional cell.", "The remaining notes are on the crystal's structure and ground state.", "Few compounds of Pa have been made, so a missing competing phase is likelier than usual.", "With spin–orbit coupling a gap in r²SCAN is usually too narrow, so it needn't be nearer the real one than the gap without."], "caution": "Some of these results are doubtful; see the notes after them.", "values": {"refractive_index_at_long_wavelengths": 2.89, "electronic_permittivity": 8.36, "refractive_index_at_589_nm": 3.41, "refractive_index_at_589_nm_by_polarisation": {"perpendicular to the ab plane": 3.01, "along b": 3.59, "along a": 3.6}, "birefringence_at_long_wavelengths": 0.308, "birefringence_at_589_nm": 0.59, "abbe_number": null, "onset_of_direct_absorption_at_1_per_μm_eV": 2.02, "onset_above_band_gap_eV": 0.49, "onset_of_direct_absorption_at_10_per_μm_eV": 2.35, "direct_absorption_at_589_nm_per_μm": 1.9, "efficiency_of_an_ideal_solar_cell_0.5_μm_thick_by_direct_absorption_percent": 17.4}, "structure": {"cell": {"a": 7.262, "b": 12.641, "c": 6.809, "beta": 110.72}, "sites": [["Li", "2a", 0, 0, 0], ["Li", "4g", 0, 0.3394, 0], ["Pa", "2d", 0, 0.5, 0.5], ["Sn", "4h", 0, 0.1678, 0.5], ["Se", "4i", 0.2671, 0, 0.7474], ["Se", "8j", 0.2406, 0.3439, 0.7553]], "relaxed_in": "r²SCAN", "starting_structure": "a calculated one from the Alexandria database"}, "ground_state": {"method": "r²SCAN", "program": "dft", "energy_above_hull_meV_per_atom": 24, "magnetic_order": "none"}, "notes_on_the_results": {"notes": ["Every transition is moved up by 0.75 eV, which makes the least direct gap 1.65 eV, as in HSE06. The band gap in HSE06 is 1.52 eV, and without phonons nothing is absorbed between the two.", "The transition across r²SCAN's least direct gap, at the zone-boundary point k = (0, 1, 0), is forbidden or nearly so: its Kane energy 2|p|²/m is under 0.01 eV. The first transition at that point whose mean Kane energy is 1 eV or more lies 1.74 eV higher.", "Direct absorption that is under 1 per μm, but can still matter in a thick piece, begins at the least direct gap of 1.65 eV.", "The polarisations' onsets lie close together: their spread, from where one reaches 1 per μm to where all do, is 0.03 eV.", "Up to 9 eV, the mean ε₂, smoothed by 0.1 eV, has peaks of 3.2 at 2.5 eV, 15 at 3.9 eV, 13 at 5.1 eV and 6.1 at 7.7 eV.", "Light of 589 nm lies above the direct gap, so the index there is the real part of a complex one, which we haven't tested and which can change fast with the wavelength. The mean index rises by 0.0557 from 656 to 486 nm, for an Abbe number of 43.3, which doesn't count, since the crystal absorbs at or near those wavelengths.", "Sunlight (AM1.5G) offers 28.2 mA/cm² above the band gap of 1.52 eV, of which a film 500 nm thick on a mirror, with no reflection at its front, absorbs 15.7 by direct transitions. With only the radiative loss of a perfect absorber with that gap, a film's efficiency would be 17.4%.", "Spin–orbit coupling, which is left out, narrows the least direct gap by 0.17 eV, and may move the onsets by as much. The absorption at 589 nm could then be much stronger.", "The remaining notes are on the crystal's structure and ground state.", "At its size, the gap in r²SCAN is typically 20 to 40% too narrow, by our tests, and can be under half the real one."]}, "run_times": {"this_property": ["HSE06 single point with band energies (12 atoms, 60 k-points, bands at 7 k-points): 4.8 min on 16 vCPUs (Intel Xeon).", "r²SCAN single point with independent-particle optics (12 atoms, 5×5×5 k-mesh, 139 bands, k·p interpolation between the k-points): 2.2 min on 4 vCPUs (Intel Xeon).", "r²SCAN single point with independent-particle optics (12 atoms, 5×5×5 k-mesh, 1 k-point for the optics, 31 empty bands): 65 s on 4 vCPUs (Intel Xeon).", "Together these used 90 vCPU-minutes."]}}